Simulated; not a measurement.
{"property": "formation energy and charge levels of a defect in a 2D semiconductor or insulator", "host": "monolayer PtS₂ (1T)", "formula": "PtS2", "defect": "Rh on a site of Pt", "symbol": "Rh_Pt", "series": ["Atoms on a site of Pt, in monolayer PtS₂, with what is put in changing", "Monolayers with Rh on the site of a cation, with the host changing"], "method": "Plane-wave PAW DFT in our DFT code, on a free-standing monolayer that repeats only in its plane, with no symmetry and no vibrations. r²SCAN+rVV10 made 57 rough relaxations in a cell of 36 sites at one k-point, from different sites, remade bonds, random moves and net spins, and from the lowest neutral shapes among 120 relaxations in the learned potential PET-MAD and in another. r²SCAN+rVV10 relaxed the lowest few at each charge in the main cell of 75 sites at Γ, and HSE06, which has no dispersion here, relaxed the lowest few of those, and each charge's shape at the next. r²SCAN+rVV10 also tried HSE06's lowest. rev-vdW-DF2 relaxed only r²SCAN+rVV10's lowest, or failing that HSE06's. Each of these three functionals has its own lattice, which is held. Forces were brought under 0.025 eV/Å. The charges from −2 to +2 were tried. The screened hybrid is a single point on HSE06's structure. It is r²SCAN with a share of exact exchange that follows the sheet's calculated screening, from 7% at short range to 100% at long range. Spin–orbit coupling is only in the values that name it, which are single points with any moment along the normal. Each listed charge's lowest state in the main cell was tested by our DFT code's search for lower electronic states. A charged cell is corrected to a lone defect by our own form of the dielectric-slab correction (after Komsa and others, Phys. Rev. X 4, 031044), with r²SCAN+rVV10's static polarisabilities and the far atoms' potentials.", "lab_check_and_known_error": "This kind missed its lab check for levels, sites and ionisation energies, and passed it for the type of doping. The levels were measured by tunnelling in Mo and W dichalcogenides on substrates, while these sheets are free, and are themselves uncertain by 0.1 to 0.35 eV. With spin–orbit shifts added, HSE06's one-electron levels missed 21 measured depths by 0.30 eV on average (14% of the gap, against a mark of 10%), mostly by being shallower, and ordered 87% of clearly different pairs rightly. Its charge transition levels missed 12 by 0.29 eV (15%), the screened hybrid's by 0.27 (14%), and both ordered only 55% rightly. HSE06 had the measured type of doping in 24 of 26 cases, and the site, shape or spin in 10 of 14, some of them measured on thicker crystals, and two hosts' ionisation energies missed by 3% on average. Before doubtful measurements were set aside those were 25 of 29, 10 of 15 and, for three hosts, 6%. No formation energy was checked against a measurement. In r²SCAN+rVV10, and mostly in Mo and W dichalcogenides, a cell about twice as large moved formation energies and levels by 0.02 eV on average (under 1% of the mean energy or gap), though a shallow carrier's can move by 0.2. In that functional VASP repeated 49 formation energies to 0.02 eV on average (0.7% of their mean size), and 99 levels to under 0.01 eV (0.3% of the gap). In 59 cases from across this kind, a search with three times the starts found an HSE06 state that was over 0.1 eV lower (4% of a typical gap) at 10 of 195 charges, by up to 0.85 eV, though at none in a Mo or W dichalcogenide.", "definitions": "A defect counts as named while its guests stay near their sites and no other atom leaves its own by most of a bond. Other defects of the same atoms, such as swaps, weren't searched in full. Charge transition levels are thermodynamic, between the lowest shapes and spins found at each charge, and include the weakly screened energy of charging a sheet in vacuum. Of the band gaps, only the screened hybrid's and G₀W₀'s have that energy too, so a level just beyond another method's edge (a negative depth) can be inside a free sheet's gap. The screened hybrid's depths can be a few tenths of an eV too large, as its gap is mostly wider than G₀W₀'s and lacks spin–orbit coupling. A substrate or a dielectric would narrow the gap, and make donors and acceptors shallower. A carrier spreads over the cell if its mean weight on the outer half of the atoms is over 60% of that on all. A charge that is only such a carrier isn't counted, and a method that doesn't hold a charge has no value for its levels. A defect that is positive at mid-gap acts as a donor, and one that is negative as an acceptor, while a neutral one may still be a deep trap. There two charges are given where a level lies within 0.1 eV, and a neutral defect's spread carrier counts as given up. The screening length is 2π times the in-plane polarisability. One-electron levels are Kohn–Sham eigenvalues above that method's valence band, aligned by the far atoms with no charge correction. They're among the ten bands on either side of the last filled one, less those that spread over the cell. Without spin or spin–orbit coupling each holds two electrons. HSE06's solid reservoirs have r²SCAN+rVV10's cells, which are scaled to its own minimum unless they hold layers, chains or molecules. In a limit that is rich in one of the host's elements, the monolayer sets the other's, and no further compound is considered. A method in which the monolayer is unstable against its elements has no such limits. Heights count from the bent sheet, and nearest atoms are in Å from the defect's middle, with z along the normal. Moments are Hirshfeld's. A small v is a vacancy.", "notes": ["HSE06 suits metals poorly, so its formation energies that rest on metallic Pt are less sure, though the levels don't rest on that. In HSE06, r²SCAN+rVV10 and rev-vdW-DF2 that metal has a cohesion of about 4.9, 6.1 and 5.9 eV an atom.", "HSE06 suits metals poorly, so its formation energies that rest on metallic Rh are less sure, though the levels don't rest on that. In HSE06, r²SCAN+rVV10 and rev-vdW-DF2 that metal has a cohesion of about 4.4, 5.8 and 6.1 eV an atom.", "Rh_Pt(+1) has another spin within 0.05 eV in HSE06, so its spin is undecided.", "In HSE06 the level to the charge +2 lies well inside the valence band, and isn't listed.", "At the charge -2, r²SCAN+rVV10 didn't hold a further electron at the defect."], "host_values": {"lattice_constants_Å": {"HSE06": [3.525], "r²SCAN+rVV10": [3.524], "rev-vdW-DF2": [3.551]}, "bonds_in_HSE06_Å": {"Pt–S": [2.38]}, "band_gap_eV": {"HSE06": 2.69, "screened hybrid": 3.16, "r²SCAN+rVV10": 2.06, "rev-vdW-DF2": 1.76, "r²SCAN+rVV10 with spin–orbit coupling": 2.02, "G₀W₀ from r²SCAN, on HSE06's structure": 3.03}, "valence_band_from_the_vacuum_eV": {"HSE06": -7.02, "screened hybrid": -7.26, "r²SCAN+rVV10": -6.68, "rev-vdW-DF2": -6.56, "r²SCAN+rVV10 with spin–orbit coupling": -6.6}, "static_screening_length_in_r²SCAN+rVV10_Å": 37.1, "carriers_trapped_by_the_perfect_sheet": {"about": "In the same cells and methods, the sheet with no defect was searched for a pair of holes or of electrons that traps itself, from joined atoms and broken bonds, and in HSE06 for a single carrier, from a few distortions. A positive depth means that they are lower trapped than in the band, and a negative one that the state is metastable. No barrier to trapping was calculated, and none of this was checked against a measurement.", "states": [{"carriers": "an electron", "structure_in_HSE06": "No bond is made or broken. The largest moment is 0.37 μB, on Pt.", "transition": "(0/-1)", "below_the_conduction_band_eV": {"HSE06": -0.29, "screened hybrid": 0.0}}, {"carriers": "a hole", "structure_in_HSE06": "No bond is made or broken. The largest moment is 0.27 μB, on S.", "transition": "(+1/0)", "above_the_valence_band_eV": {"HSE06": -0.38}}]}, "formation_energy_eV_per_formula_unit": {"HSE06": -1.43, "r²SCAN+rVV10": -1.1, "rev-vdW-DF2": -0.99}}, "formation_energy_when_neutral_eV": {"from fcc Rh and fcc Pt": {"HSE06": 0.64, "r²SCAN+rVV10": 0.65, "rev-vdW-DF2": 0.63}, "on the two limits": "They are lower bounds, since a guest's own compounds with the host's elements may form first, which can raise them by several eV.", "Pt-rich, with Rh from fcc Rh": {"HSE06": 0.64, "r²SCAN+rVV10": 0.65, "rev-vdW-DF2": 0.63}, "S-rich, with Rh from fcc Rh": {"HSE06": -0.8, "r²SCAN+rVV10": -0.46, "rev-vdW-DF2": -0.36}}, "charge_with_the_Fermi_level_at_mid_gap": {"HSE06": "-1", "screened hybrid": "-1", "r²SCAN+rVV10": "-1", "rev-vdW-DF2": "-1"}, "charges_stable_within_the_gap": {"HSE06": [0, -1], "screened hybrid": [1, 0, -1]}, "charge_transition_levels": [{"transition": "(+1/0)", "from_the_vacuum_eV": {"HSE06": -7.15, "screened hybrid": -7.05, "r²SCAN+rVV10": -6.88, "rev-vdW-DF2": -6.79, "r²SCAN+rVV10 with spin–orbit coupling": -6.86}, "above_the_valence_band_eV": {"HSE06": -0.13, "screened hybrid": 0.21, "r²SCAN+rVV10": -0.2, "rev-vdW-DF2": -0.23, "r²SCAN+rVV10 with spin–orbit coupling": -0.26}, "below_the_conduction_band_eV": {"HSE06": 2.82, "screened hybrid": 2.95, "r²SCAN+rVV10": 2.26, "rev-vdW-DF2": 1.99, "r²SCAN+rVV10 with spin–orbit coupling": 2.27}}, {"transition": "(0/-1)", "from_the_vacuum_eV": {"HSE06": -6.16, "screened hybrid": -6.06, "r²SCAN+rVV10": -5.93, "rev-vdW-DF2": -5.88, "r²SCAN+rVV10 with spin–orbit coupling": -5.9}, "above_the_valence_band_eV": {"HSE06": 0.86, "screened hybrid": 1.2, "r²SCAN+rVV10": 0.75, "rev-vdW-DF2": 0.68, "r²SCAN+rVV10 with spin–orbit coupling": 0.7}, "below_the_conduction_band_eV": {"HSE06": 1.83, "screened hybrid": 1.96, "r²SCAN+rVV10": 1.32, "rev-vdW-DF2": 1.08, "r²SCAN+rVV10 with spin–orbit coupling": 1.32}}], "agreement_of_the_methods": "HSE06, r²SCAN+rVV10 and rev-vdW-DF2 agree on the sign of the formation energy from the elements, and span 0.02 eV, or 3% of the largest. HSE06, screened hybrid, r²SCAN+rVV10 and rev-vdW-DF2 agree on its charge at mid-gap. From the vacuum, the 4 functionals' (+1/0) levels span 0.36 eV, or 13% of HSE06's gap. From the vacuum, the 4 functionals' (0/-1) levels span 0.28 eV, or 10% of HSE06's gap.", "states": [{"charge": 1, "method": "HSE06", "net_spin_μB": 2, "structure": "One Rh lies 0.20 Å along the normal and 0.10 Å sideways from a site of Pt, with 6 S at 2.30 (×3), 2.40 (×2) and 2.45 Å.", "largest_moments_μB": ["Rh 0.34", "S 0.31", "S 0.31", "S 0.14", "S 0.13", "S 0.12", "S 0.06"], "Bader_charges_e": ["Rh +0.61"], "one_electron_levels_in_the_gap_eV": {"HSE06": ["2.65: up, empty, 59% on S, 36% on Pt, 5% on Rh", "0.52: down, empty, 65% on S, 18% on Rh, 17% on Pt", "0.66: down, empty, 72% on S, 17% on Rh, 11% on Pt"], "r²SCAN+rVV10 with spin–orbit coupling": ["0.18: empty", "0.22: empty", "2.00: empty"]}, "charge_correction_eV": 0.79, "nearest_atoms": ["Rh 0.00 0.00 -0.24", "S 1.79 -1.03 1.09", "S 0.06 1.95 1.15", "S -1.74 1.02 -1.35", "S 0.08 -2.08 -1.23", "S 1.84 0.98 -1.22", "S -1.65 -1.02 1.16", "Pt -3.44 -0.03 -0.04", "Pt -1.69 3.01 -0.04", "Pt 1.84 3.00 -0.04", "Pt -1.67 -3.09 -0.03", "Pt 3.62 -0.05 -0.07", "Pt 1.86 -3.11 -0.07"], "next_states_found": [{"higher_by_eV": {"HSE06": 0.02}, "net_spin_μB": 0, "structure": "One Rh lies 0.25 Å sideways from a site of Pt, with 6 S at 2.31 (×2), 2.39 (×2) and 2.43 (×2) Å and 1 Pt at 3.08 Å."}]}, {"charge": 0, "method": "HSE06", "net_spin_μB": 1, "structure": "One Rh lies 0.12 Å along the normal from a site of Pt, with 6 S at 2.28, 2.35 (×2), 2.38 and 2.41 (×2) Å.", "largest_moments_μB": ["Rh 0.30", "S 0.29", "S 0.08"], "Bader_charges_e": ["Rh +0.64"], "one_electron_levels_in_the_gap_eV": {"HSE06": ["0.02: up, filled, 78% on S, 16% on Pt, 6% on Rh", "0.07: down, filled, 78% on S, 15% on Pt, 7% on Rh", "0.82: down, empty, 60% on S, 27% on Rh, 13% on Pt"], "r²SCAN+rVV10 with spin–orbit coupling": ["0.02 (×2): filled", "0.04 (×2): filled", "0.09 (×2): filled", "0.13: filled", "0.30: empty"]}, "nearest_atoms": ["Rh 0.00 0.00 -0.14", "S 1.78 1.03 -1.13", "S 0.00 2.03 1.15", "S 1.76 -1.01 1.16", "S -1.70 -0.98 1.20", "S -1.77 1.04 -1.29", "S 0.02 -2.05 -1.29", "Pt -1.73 -3.03 -0.01", "Pt -3.49 0.02 -0.01", "Pt 1.79 -3.04 -0.05", "Pt -1.74 3.07 -0.05", "Pt 3.56 0.01 -0.02", "Pt 1.79 3.08 -0.02"]}, {"charge": -1, "method": "HSE06", "net_spin_μB": 0, "structure": "One Rh lies on a site of Pt, with 6 S at 2.37 Å.", "Bader_charges_e": ["Rh +0.61"], "one_electron_levels_in_the_gap_eV": {"HSE06": ["0.17 (×5): filled, 66% on S, 19% on Pt, 16% on Rh", "0.20: filled, 88% on S, 9% on Pt"], "r²SCAN+rVV10 with spin–orbit coupling": ["0.07 (×2): filled", "0.16 (×2): filled", "0.25 (×4): filled", "0.28 (×2): filled", "0.41 (×2): filled"]}, "charge_correction_eV": 0.82, "nearest_atoms": ["Rh 0.00 0.00 0.00", "S 1.76 -1.02 1.21", "S 0.00 -2.03 -1.21", "S 0.00 2.03 1.21", "S 1.76 1.02 -1.22", "S -1.76 -1.02 1.21", "S -1.76 1.02 -1.22", "Pt -1.76 3.05 0.00", "Pt 1.76 -3.05 0.00", "Pt 3.52 0.00 0.00", "Pt 1.76 3.05 0.00", "Pt -1.76 -3.05 0.00", "Pt -3.52 0.00 0.00"]}], "run_times": ["r²SCAN+rVV10 single point in our DFT code (36 atoms): 13 s on 4 vCPUs (AMD EPYC).", "r²SCAN+rVV10 rough relaxations of the search, up to eight in turn, in our DFT code, 15 runs (36 atoms): 27 to 1,610 s each on 4 vCPUs (AMD EPYC, Intel Xeon).", "relaxations with a learned potential, and not DFT (36 atoms): 9 s on one shared H100.", "relaxations with the learned potential PET-MAD, and not DFT (36 atoms): 41 s on 16 vCPUs (Intel Xeon).", "r²SCAN+rVV10 single point in our DFT code, 6 runs (75 atoms): 23 to 183 s each on 16 vCPUs (AMD EPYC, Intel Xeon).", "r²SCAN+rVV10 relaxation in our DFT code, 6 runs (75 atoms): 70 to 231 s each on 16 vCPUs (AMD EPYC, Intel Xeon).", "HSE06 single point in our DFT code (75 atoms): 12 s on one H200.", "HSE06 relaxation in our DFT code, 7 runs (75 atoms): 61 to 1,000 s each on 16 vCPUs (AMD EPYC, Intel Xeon).", "HSE06 relaxation in our DFT code (75 atoms): 17 s on one H200.", "HSE06 search for a lower electronic state in our DFT code, 2 runs (75 atoms): 310 to 1,027 s each on 32 vCPUs (AMD EPYC, Intel Xeon).", "r²SCAN+rVV10 search for a lower electronic state in our DFT code, 5 runs (75 atoms): 154 to 483 s each on 16 vCPUs (Intel Xeon).", "screened hybrid single point in our DFT code (75 atoms): 20 s on one H200.", "screened hybrid single point with a search for a lower electronic state in our DFT code (75 atoms): 1,885 s on 32 vCPUs (AMD EPYC 9755).", "rev-vdW-DF2 single point in our DFT code (75 atoms): 12 s on 16 vCPUs (AMD EPYC).", "rev-vdW-DF2 relaxation with a search for a lower electronic state in our DFT code, 4 runs (75 atoms): 28 to 157 s each on 16 vCPUs (AMD EPYC, Intel Xeon).", "r²SCAN+rVV10 spin–orbit single point in our DFT code (75 atoms): 12 s on one H200.", "r²SCAN+rVV10 spin–orbit single point with a search for a lower electronic state in our DFT code (75 atoms): 241 s on 32 vCPUs (AMD EPYC).", "HSE06 search for a lower electronic state in our DFT code, 3 runs (75 atoms): 18 to 24 s each on one H200.", "screened hybrid single point with a search for a lower electronic state in our DFT code, 3 runs (75 atoms): 26 to 55 s each on one H200.", "r²SCAN+rVV10 spin–orbit single point with a search for a lower electronic state in our DFT code, 3 runs (75 atoms): 14 to 20 s each on one H200."]}